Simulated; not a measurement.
{"material": "ErGa₂ on AlN(000-1)", "family": "contacts to nitride semiconductors", "design": {"semiconductor": "AlN", "face": "(000-1)", "contact": "ErGa2"}, "name": "ErGa₂ on AlN(000-1)", "semiconductor": "AlN", "semiconductor_face": "(000-1)", "contact": "ErGa2", "contact_structure": "relaxed from COD 1525485", "contact_space_group": "P6/mmm", "spin": "none, so any magnetic order is left out", "terminating_element": null, "segregated_element": null, "method": "Periodic cells of alternating semiconductor and contact, each with two interfaces and its own orientation of the contact, which takes the strain. The learned potential PET-MAD chose each cell's endings and arrangement. Our DFT code then relaxed all but the semiconductor's middle in r²SCAN (PAW, 480 eV). A barrier joins r²SCAN's Fermi level to the bulk's HSE06 band edges through the electrostatic potential in that middle, with spin–orbit coupling in the valence edge. It is the named face's, and the interface energy is the mean of that face's and the opposite one's. The interface energy is against the bulk semiconductor and the strained contact, whose strain energy is the learned potential's, at the chemical potentials given, which are in the middle of any range that is left free, and against the pure element for any added atoms. That with no reservoir has each cell at the potentials that favour it least, of those that the two crystals allow. A relaxation has settled once its forces are under 0.12 eV/Å and the next step promises under 0.03 eV, or once they are under 0.35 eV/Å and two steps have gained under 0.03 eV.", "check_against_measurements": {"summary": "This method failed its comparison with measurements on such contacts. Against published electron barriers of 13 contacts on GaN and AlN, it was 1.16 eV off (root mean square), though studies of n-type and p-type layers differ by more than that among themselves. Within one study, the difference between two contacts was 1.00 eV off, which is worse than the 0.42 eV of predicting none. AlGaN₂, BN, most compounds and interface energies are unchecked. That comparison came before the search was made to favour stoichiometric faces, and a rerun of most of its cases was still worse than predicting none. The calculated gaps of GaN and AlN are 3.15 and 5.61 eV, against a measured 3.43 (Liu et al., MRS Proceedings) and 6.02 (Physical Review B 82, 075208, 2010). So these values are this method's, and aren't known to be a real contact's.", "properties": {}}, "known_limit": "Where our DFT code holds a lanthanide's 4f shell in the core, it uses pslibrary's PAW files with an added f projector. That projector was set by agreement with VASP, so a repeat in VASP isn't wholly independent.", "notes": ["on this polar face the barrier is rough, as the potential's slope in the semiconductor's middle is followed in a straight line to the face", "the 4f electrons of Er are held in the core, as for a trivalent atom", "every interface is clean and at 0 K; the search lets the outer 3 to 4 Å of each crystal mix, which for a reactive metal can take up most or all of the contact, as that may be only 11 Å thick", "the search is short and can miss the lowest arrangement, and the barriers have no image lowering or band bending", "the k-mesh is shifted to leave out the zone's centre, so states at a band's very edge aren't sampled; a negative barrier means that the Fermi level lies in the band, and its size is rough", "VASP supplied the band edges' small steps from the k-mesh to the true extrema, and the spin–orbit shift", "the learned potential was given Y in place of Er", "in choosing the cells, any more or less N than a stoichiometric face has was priced at whichever end of the semiconductor's range of chemical potentials favours it least", "the search could add or remove outer atoms, so the element that meets the contact needn't be the one that usually ends this face"], "electron_barrier_eV": 2.41, "hole_barrier_eV": 3.19, "hse06_band_gap_eV": 5.61, "interface_energy_J_per_m2": 1.63, "interface_energy_with_no_reservoir_J_per_m2": 1.86, "values_are": "means over the cells", "cells_without_a_result": 0, "barrier_standard_error_eV": 0.16, "barrier_standard_error_is": "from the 0.27 eV by which such a contact's cells usually scatter", "chemical_potentials_against_the_elements_eV": {"Al": -1.63, "N": -1.63, "Er": -1.1, "Ga": -0.55}, "cells": [{"contact_face": "(0001)", "contact_strains_percent": [-1.0, -1.0], "area_angstrom2": 58.5, "formula": "Al63Er16Ga32N63", "electron_barrier_eV": 2.24, "hole_barrier_eV": 3.37, "interface_energy_J_per_m2": 1.49, "rough_electron_barrier_at_the_opposite_face_eV": 2.52, "k_mesh": [4, 4, 1], "largest_force_eV_per_angstrom": 0.041, "relaxation_settled": true, "thickest_mixed_layer_angstrom": 0.0, "contact_atoms": 48, "contact_atoms_over_3.6_angstrom_from_the_semiconductors": 36, "structure_from_the_learned_potential": {"lattice_angstrom": [[6.212, 5.38, 0.0], [-7.765, 2.69, 0.0], [3.869, 0.458, 39.816]], "species": ["Er", "Er", "Er", "Er", "Ga", "Ga", "Ga", "Ga", "Ga", "Ga", "Ga", "Ga", "Al", "Al", "Al", "Al", "Al", "Al", "Al", "N", "N", "N", "N", "N", "N", "N", "Al", "Al", "Al", "Al", "Al", "Al", "Al", "N", "N", "N", "N", "N", "N", "N", "Al", "Al", "Al", "Al", "Al", "Al", "Al", "N", "N", "N", "N", "N", "N", "N", "Al", "Al", "Al", "Al", "Al", "Al", "Al", "N", "N", "N", "N", "N", "N", "N", "Al", "Al", "Al", "Al", "Al", "Al", "Al", "N", "N", "N", "N", "N", "N", "N", "Al", "Al", "Al", "Al", "Al", "Al", "Al", "N", "N", "N", "N", "N", "N", "N", "Al", "Al", "Al", "Al", "Al", "Al", "Al", "N", "N", "N", "N", "N", "N", "N", "Al", "Al", "Al", "Al", "Al", "Al", "Al", "N", "N", "N", "N", "N", "N", "N", "Al", "Al", "Al", "Al", "Al", "Al", "Al", "N", "N", "N", "N", "N", "N", "N", "Er", "Er", "Er", "Er", "Ga", "Ga", "Ga", "Ga", "Ga", "Ga", "Ga", "Ga", "Er", "Er", "Er", "Er", "Ga", "Ga", "Ga", "Ga", "Ga", "Ga", "Ga", "Ga", "Er", "Er", "Er", "Er", "Ga", "Ga", "Ga", "Ga", "Ga", "Ga", "Ga", "Ga"], "cartesian_positions_angstrom": [[-6.211, 3.586, -14.965], [-3.119, 6.221, -14.912], [-2.274, 2.258, -14.91], [0.734, 4.974, -14.912], [-0.76, 0.328, -12.95], [2.214, 3.183, -12.95], [-4.561, 1.873, -12.944], [3.104, 5.38, -12.958], [-3.923, 4.14, -12.808], [-0.069, 2.605, -12.803], [-0.667, 6.713, -12.805], [-1.552, 4.487, -12.694], [1.548, 2.703, -10.279], [3.106, 5.38, -10.296], [-4.644, 2.689, -10.278], [-1.559, 8.058, -10.279], [-3.103, 5.306, -10.22], [-1.488, 2.727, -10.214], [-0.064, 5.415, -10.217], [-6.211, 3.587, -9.712], [3.125, 3.576, -9.695], [-1.553, 0.917, -9.695], [1.535, 6.264, -9.694], [-3.085, 3.534, -9.62], [0.036, 3.63, -9.62], [-1.607, 6.284, -9.621], [-6.211, 3.587, -7.767], [3.11, 3.584, -7.757], [-1.553, 0.9, -7.756], [1.55, 6.274, -7.756], [-3.102, 3.572, -7.715], [0.012, 3.597, -7.714], [-1.567, 6.281, -7.716], [3.106, 5.379, -7.195], [0.0, 0.011, -7.185], [1.563, 2.684, -7.185], [-4.667, 2.684, -7.185], [-1.541, 2.685, -7.171], [-3.114, 5.372, -7.17], [-0.002, 5.391, -7.17], [-4.663, 2.687, -5.266], [-3.109, 5.378, -5.258], [-1.549, 2.687, -5.258], [0.002, 5.383, -5.257], [0.001, 0.006, -5.266], [1.559, 2.687, -5.266], [3.107, 5.379, -5.269], [-6.211, 3.586, -4.688], [3.106, 3.587, -4.689], [-3.107, 3.583, -4.691], [-1.555, 6.279, -4.691], [-1.554, 0.894, -4.689], [0.004, 3.586, -4.691], [1.555, 6.275, -4.689], [-6.212, 3.586, -2.781], [3.106, 3.586, -2.781], [-3.106, 3.586, -2.781], [-1.553, 6.276, -2.781], [-1.553, 0.897, -2.781], [0.0, 3.586, -2.781], [1.553, 6.276, -2.781], [-4.659, 2.69, -2.193], [-3.106, 5.38, -2.193], [-1.553, 2.69, -2.193], [0.0, 5.38, -2.193], [0.0, 0.0, -2.193], [1.553, 2.69, -2.193], [3.106, 5.38, -2.193], [-4.659, 2.69, -0.294], [-3.106, 5.38, -0.294], [-1.553, 2.69, -0.294], [0.0, 5.38, -0.294], [0.0, 0.0, -0.294], [1.553, 2.69, -0.294], [3.106, 5.38, -0.294], [-6.212, 3.586, 0.294], [3.106, 3.586, 0.294], [-3.106, 3.586, 0.294], [-1.553, 6.276, 0.294], [-1.553, 0.897, 0.294], [0.0, 3.586, 0.294], [1.553, 6.276, 0.294], [-6.212, 3.586, 2.193], [3.106, 3.586, 2.193], [-3.106, 3.586, 2.193], [-1.553, 6.276, 2.193], [-1.553, 0.897, 2.193], [0.0, 3.586, 2.193], [1.553, 6.276, 2.193], [-4.659, 2.69, 2.781], [-3.106, 5.38, 2.781], [-1.553, 2.69, 2.781], [0.0, 5.38, 2.781], [0.0, 0.0, 2.781], [1.553, 2.69, 2.781], [3.106, 5.38, 2.781], [-4.654, 2.689, 4.676], [-3.102, 5.378, 4.67], [-1.554, 2.687, 4.676], [0.0, 5.382, 4.67], [-0.001, -0.002, 4.67], [1.553, 2.69, 4.669], [3.105, 5.383, 4.676], [-6.214, 3.583, 5.268], [3.11, 3.585, 5.268], [-3.103, 3.592, 5.289], [-1.553, 6.276, 5.286], [-1.55, 0.89, 5.289], [-0.002, 3.59, 5.268], [1.546, 6.276, 5.289], [-6.206, 3.573, 7.144], [3.114, 3.598, 7.143], [-0.014, 3.587, 7.144], [-1.552, 6.276, 7.174], [-3.093, 3.597, 7.184], [-1.55, 0.882, 7.184], [1.537, 6.282, 7.183], [1.554, 2.688, 7.717], [3.087, 5.375, 7.768], [-4.653, 2.707, 7.77], [-1.54, 2.676, 7.771], [-3.109, 5.406, 7.806], [-1.53, 8.059, 7.806], [-0.021, 5.362, 7.806], [1.557, 2.687, 9.548], [3.022, 5.391, 9.649], [-4.605, 2.755, 9.652], [-1.521, 2.613, 9.654], [-7.707, 2.698, 9.695], [-3.14, 5.43, 9.694], [-0.02, 5.322, 9.694], [-1.569, 0.823, 10.249], [-3.036, 3.613, 10.25], [1.496, 6.324, 10.251], [0.012, 3.521, 10.365], [3.047, 3.611, 10.365], [-6.162, 3.623, 10.367], [-1.551, 6.277, 10.512], [0.51, 6.944, 12.181], [-2.038, 4.151, 12.196], [4.586, 5.069, 12.194], [1.538, 2.698, 12.236], [-3.116, 1.797, 13.982], [0.082, 4.563, 14.204], [-7.109, 3.189, 14.204], [-3.876, 5.716, 14.207], [-4.724, 3.511, 14.493], [-0.83, 2.335, 14.498], [2.415, 4.928, 14.498], [-1.564, 6.283, 14.587], [0.792, 6.713, 16.451], [4.649, 5.42, 16.453], [-2.371, 4.028, 16.452], [1.542, 2.696, 16.432], [-3.118, 1.801, 18.383], [2.317, 4.936, 18.734], [-6.999, 3.143, 18.374], [-1.564, 6.282, 18.74], [-0.013, 4.491, 18.374], [-0.785, 2.25, 18.734], [-3.893, 5.838, 18.375], [-4.672, 3.597, 18.734], [0.767, 6.738, 20.662], [4.647, 5.384, 20.662], [-2.341, 4.043, 20.661], [1.537, 2.7, 20.662], [-3.105, 1.802, 22.625], [2.316, 4.941, 22.893], [-7.001, 3.148, 22.612], [-1.58, 6.297, 22.934], [-0.019, 4.505, 22.623], [-0.772, 2.258, 22.93], [-3.902, 5.827, 22.624], [-4.674, 3.578, 22.933]]}, "structure_relaxed_in_r2scan": {"lattice_angstrom": [[6.212, 5.38, 0.0], [-7.765, 2.69, 0.0], [3.852, 0.448, 39.235]], "species": ["Er", "Er", "Er", "Er", "Ga", "Ga", "Ga", "Ga", "Ga", "Ga", "Ga", "Ga", "Al", "Al", "Al", "Al", "Al", "Al", "Al", "N", "N", "N", "N", "N", "N", "N", "Al", "Al", "Al", "Al", "Al", "Al", "Al", "N", "N", "N", "N", "N", "N", "N", "Al", "Al", "Al", "Al", "Al", "Al", "Al", "N", "N", "N", "N", "N", "N", "N", "Al", "Al", "Al", "Al", "Al", "Al", "Al", "N", "N", "N", "N", "N", "N", "N", "Al", "Al", "Al", "Al", "Al", "Al", "Al", "N", "N", "N", "N", "N", "N", "N", "Al", "Al", "Al", "Al", "Al", "Al", "Al", "N", "N", "N", "N", "N", "N", "N", "Al", "Al", "Al", "Al", "Al", "Al", "Al", "N", "N", "N", "N", "N", "N", "N", "Al", "Al", "Al", "Al", "Al", "Al", "Al", "N", "N", "N", "N", "N", "N", "N", "Al", "Al", "Al", "Al", "Al", "Al", "Al", "N", "N", "N", "N", "N", "N", "N", "Er", "Er", "Er", "Er", "Ga", "Ga", "Ga", "Ga", "Ga", "Ga", "Ga", "Ga", "Er", "Er", "Er", "Er", "Ga", "Ga", "Ga", "Ga", "Ga", "Ga", "Ga", "Ga", "Er", "Er", "Er", "Er", "Ga", "Ga", "Ga", "Ga", "Ga", "Ga", "Ga", "Ga"], "cartesian_positions_angstrom": [[-6.191, 3.584, -14.83], [-3.088, 6.256, -14.756], [-2.305, 2.27, -14.749], [0.759, 4.953, -14.744], [-0.746, 0.395, -12.955], [2.272, 3.161, -12.946], [-4.598, 1.841, -12.936], [3.12, 5.384, -12.855], [-3.907, 4.094, -12.74], [-0.023, 2.64, -12.728], [-0.703, 6.733, -12.739], [-1.542, 4.488, -12.763], [1.555, 2.698, -10.309], [3.102, 5.378, -10.286], [-4.649, 2.684, -10.31], [-1.56, 8.065, -10.309], [-3.114, 5.311, -10.265], [-1.485, 2.719, -10.269], [-0.06, 5.417, -10.263], [-6.211, 3.586, -9.708], [3.124, 3.572, -9.674], [-1.551, 0.918, -9.68], [1.528, 6.267, -9.677], [-3.08, 3.534, -9.642], [0.037, 3.63, -9.636], [-1.611, 6.283, -9.638], [-6.211, 3.586, -7.79], [3.11, 3.58, -7.77], [-1.552, 0.902, -7.773], [1.546, 6.275, -7.772], [-3.1, 3.571, -7.748], [0.011, 3.598, -7.745], [-1.569, 6.279, -7.745], [3.105, 5.379, -7.181], [0.001, 0.007, -7.176], [1.558, 2.685, -7.173], [-4.664, 2.687, -7.175], [-1.541, 2.688, -7.163], [-3.112, 5.369, -7.162], [-0.006, 5.39, -7.162], [-4.662, 2.688, -5.275], [-3.109, 5.378, -5.267], [-1.55, 2.688, -5.268], [-0.001, 5.382, -5.266], [0.0, 0.004, -5.275], [1.556, 2.687, -5.273], [3.106, 5.38, -5.277], [-6.212, 3.586, -4.679], [3.105, 3.588, -4.679], [-3.107, 3.584, -4.68], [-1.555, 6.279, -4.68], [-1.553, 0.895, -4.679], [0.003, 3.586, -4.68], [1.554, 6.276, -4.68], [-6.212, 3.586, -2.781], [3.106, 3.586, -2.781], [-3.106, 3.586, -2.781], [-1.553, 6.276, -2.781], [-1.553, 0.897, -2.781], [0.0, 3.586, -2.781], [1.553, 6.276, -2.781], [-4.659, 2.69, -2.193], [-3.106, 5.38, -2.193], [-1.553, 2.69, -2.193], [0.0, 5.38, -2.193], [0.0, 0.0, -2.193], [1.553, 2.69, -2.193], [3.106, 5.38, -2.193], [-4.659, 2.69, -0.294], [-3.106, 5.38, -0.294], [-1.553, 2.69, -0.294], [0.0, 5.38, -0.294], [0.0, 0.0, -0.294], [1.553, 2.69, -0.294], [3.106, 5.38, -0.294], [-6.212, 3.586, 0.294], [3.106, 3.586, 0.294], [-3.106, 3.586, 0.294], [-1.553, 6.276, 0.294], [-1.553, 0.897, 0.294], [0.0, 3.586, 0.294], [1.553, 6.276, 0.294], [-6.212, 3.586, 2.193], [3.106, 3.586, 2.193], [-3.106, 3.586, 2.193], [-1.553, 6.276, 2.193], [-1.553, 0.897, 2.193], [0.0, 3.586, 2.193], [1.553, 6.276, 2.193], [-4.659, 2.69, 2.781], [-3.106, 5.38, 2.781], [-1.553, 2.69, 2.781], [0.0, 5.38, 2.781], [0.0, 0.0, 2.781], [1.553, 2.69, 2.781], [3.106, 5.38, 2.781], [-4.654, 2.69, 4.684], [-3.102, 5.378, 4.677], [-1.555, 2.686, 4.684], [0.0, 5.383, 4.677], [-0.003, -0.002, 4.677], [1.553, 2.69, 4.678], [3.104, 5.383, 4.684], [-6.214, 3.582, 5.259], [3.111, 3.586, 5.259], [-3.102, 3.592, 5.283], [-1.553, 6.276, 5.276], [-1.55, 0.891, 5.283], [-0.002, 3.59, 5.26], [1.547, 6.278, 5.282], [-6.204, 3.572, 7.148], [3.115, 3.6, 7.148], [-0.016, 3.588, 7.148], [-1.552, 6.276, 7.175], [-3.091, 3.598, 7.194], [-1.551, 0.878, 7.193], [1.537, 6.284, 7.192], [1.553, 2.69, 7.689], [3.085, 5.377, 7.753], [-4.651, 2.708, 7.753], [-1.54, 2.673, 7.753], [-3.107, 5.409, 7.786], [-1.527, 8.057, 7.786], [-0.023, 5.364, 7.786], [1.556, 2.686, 9.53], [3.018, 5.39, 9.656], [-4.606, 2.759, 9.657], [-1.52, 2.611, 9.656], [-7.701, 2.696, 9.698], [-3.142, 5.436, 9.698], [-0.026, 5.317, 9.696], [-1.567, 0.815, 10.217], [-3.028, 3.62, 10.218], [1.487, 6.328, 10.218], [0.016, 3.515, 10.317], [3.04, 3.609, 10.318], [-6.161, 3.632, 10.316], [-1.549, 6.277, 10.484], [0.531, 6.902, 12.172], [-2.081, 4.137, 12.184], [4.604, 5.114, 12.187], [1.536, 2.704, 12.198], [-3.118, 1.805, 13.878], [0.07, 4.553, 14.088], [-7.095, 3.186, 14.072], [-3.878, 5.734, 14.081], [-4.714, 3.524, 14.429], [-0.831, 2.316, 14.437], [2.401, 4.942, 14.42], [-1.562, 6.287, 14.545], [0.789, 6.715, 16.31], [4.639, 5.405, 16.32], [-2.37, 4.033, 16.316], [1.534, 2.703, 16.295], [-3.126, 1.796, 18.287], [2.306, 4.937, 18.451], [-7.012, 3.143, 18.279], [-1.575, 6.28, 18.411], [-0.021, 4.493, 18.264], [-0.792, 2.253, 18.418], [-3.908, 5.832, 18.281], [-4.681, 3.59, 18.402], [0.746, 6.734, 20.386], [4.647, 5.389, 20.38], [-2.348, 4.042, 20.39], [1.534, 2.687, 20.385], [-3.122, 1.792, 22.381], [2.309, 4.936, 22.395], [-7.009, 3.143, 22.422], [-1.578, 6.292, 22.407], [-0.024, 4.498, 22.416], [-0.788, 2.247, 22.42], [-3.912, 5.832, 22.408], [-4.677, 3.586, 22.411]]}}, {"contact_face": "(11-20)", "contact_strains_percent": [1.4, -1.0], "area_angstrom2": 58.5, "formula": "Al63Er15Ga26N63", "electron_barrier_eV": 2.5, "hole_barrier_eV": 3.11, "interface_energy_J_per_m2": 1.7, "rough_electron_barrier_at_the_opposite_face_eV": 2.22, "k_mesh": [4, 4, 1], "largest_force_eV_per_angstrom": 0.106, "relaxation_settled": true, "thickest_mixed_layer_angstrom": 0.0, "contact_atoms": 41, "contact_atoms_over_3.6_angstrom_from_the_semiconductors": 30, "structure_from_the_learned_potential": {"lattice_angstrom": [[6.212, 5.38, 0.0], [-7.765, 2.69, 0.0], [0.671, -1.709, 37.886]], "species": ["Er", "Er", "Ga", "Ga", "Ga", "Ga", "Er", "Er", "Ga", "Ga", "Ga", "Ga", "Ga", "Al", "Al", "Al", "Al", "Al", "Al", "Al", "N", "N", "N", "N", "N", "N", "N", "Al", "Al", "Al", "Al", "Al", "Al", "Al", "N", "N", "N", "N", "N", "N", "N", "Al", "Al", "Al", "Al", "Al", "Al", "Al", "N", "N", "N", "N", "N", "N", "N", "Al", "Al", "Al", "Al", "Al", "Al", "Al", "N", "N", "N", "N", "N", "N", "N", "Al", "Al", "Al", "Al", "Al", "Al", "Al", "N", "N", "N", "N", "N", "N", "N", "Al", "Al", "Al", "Al", "Al", "Al", "Al", "N", "N", "N", "N", "N", "N", "N", "Al", "Al", "Al", "Al", "Al", "Al", "Al", "N", "N", "N", "N", "N", "N", "N", "Al", "Al", "Al", "Al", "Al", "Al", "Al", "N", "N", "N", "N", "N", "N", "N", "Al", "Al", "Al", "Al", "Al", "Al", "Al", "N", "N", "N", "N", "N", "N", "N", "Er", "Er", "Er", "Ga", "Ga", "Ga", "Ga", "Ga", "Er", "Er", "Ga", "Ga", "Ga", "Ga", "Er", "Er", "Ga", "Ga", "Ga", "Ga", "Er", "Er", "Ga", "Ga", "Ga", "Ga", "Er", "Er"], "cartesian_positions_angstrom": [[-0.658, 1.462, -15.333], [2.433, 4.18, -15.202], [-5.3, 3.796, -15.107], [-3.756, 1.866, -15.091], [-2.304, 6.382, -15.048], [-0.617, 4.587, -15.027], [-0.083, 7.115, -13.237], [-2.809, 3.85, -13.1], [2.021, 2.134, -12.861], [2.884, 6.21, -12.823], [0.478, 4.217, -12.739], [4.458, 4.142, -12.72], [-0.6, 1.458, -12.446], [-4.665, 2.683, -10.313], [-3.11, 5.476, -10.286], [0.007, 5.335, -10.242], [-1.483, 2.625, -10.256], [-0.019, 0.049, -10.251], [1.534, 2.663, -10.225], [3.11, 5.404, -10.196], [-3.074, 3.613, -9.849], [-1.526, 6.3, -9.696], [3.074, 3.601, -9.683], [1.54, 6.282, -9.674], [-6.19, 3.57, -9.646], [0.009, 3.566, -9.609], [-1.581, 0.875, -9.564], [-3.097, 3.592, -7.795], [-1.542, 6.286, -7.754], [1.548, 6.28, -7.737], [3.094, 3.586, -7.738], [-6.206, 3.577, -7.732], [0.002, 3.584, -7.708], [-1.558, 0.89, -7.684], [-3.103, 5.378, -7.222], [-4.636, 2.697, -7.201], [-1.567, 2.701, -7.179], [-0.001, 5.386, -7.176], [1.556, 2.68, -7.169], [3.09, 5.37, -7.165], [-1.545, 8.064, -7.163], [-4.649, 2.693, -5.268], [-3.104, 5.377, -5.276], [-1.559, 2.697, -5.258], [-0.0, 5.383, -5.258], [0.005, -0.004, -5.252], [1.556, 2.686, -5.254], [3.1, 5.376, -5.252], [-6.206, 3.582, -4.69], [3.11, 3.582, -4.692], [-3.107, 3.591, -4.69], [-1.557, 6.272, -4.691], [-1.554, 0.898, -4.696], [0.0, 3.586, -4.694], [1.551, 6.28, -4.69], [-6.212, 3.586, -2.781], [3.106, 3.586, -2.781], [-3.106, 3.586, -2.781], [-1.553, 6.276, -2.781], [-1.553, 0.897, -2.781], [0.0, 3.586, -2.781], [1.553, 6.276, -2.781], [-4.659, 2.69, -2.193], [-3.106, 5.38, -2.193], [-1.553, 2.69, -2.193], [0.0, 5.38, -2.193], [0.0, 0.0, -2.193], [1.553, 2.69, -2.193], [3.106, 5.38, -2.193], [-4.659, 2.69, -0.294], [-3.106, 5.38, -0.294], [-1.553, 2.69, -0.294], [0.0, 5.38, -0.294], [0.0, 0.0, -0.294], [1.553, 2.69, -0.294], [3.106, 5.38, -0.294], [-6.212, 3.586, 0.294], [3.106, 3.586, 0.294], [-3.106, 3.586, 0.294], [-1.553, 6.276, 0.294], [-1.553, 0.897, 0.294], [0.0, 3.586, 0.294], [1.553, 6.276, 0.294], [-6.212, 3.586, 2.193], [3.106, 3.586, 2.193], [-3.106, 3.586, 2.193], [-1.553, 6.276, 2.193], [-1.553, 0.897, 2.193], [0.0, 3.586, 2.193], [1.553, 6.276, 2.193], [-4.659, 2.69, 2.781], [-3.106, 5.38, 2.781], [-1.553, 2.69, 2.781], [0.0, 5.38, 2.781], [0.0, 0.0, 2.781], [1.553, 2.69, 2.781], [3.106, 5.38, 2.781], [-4.659, 2.69, 4.672], [-3.11, 5.378, 4.678], [-1.551, 2.689, 4.672], [0.001, 5.381, 4.677], [0.005, 0.003, 4.674], [1.558, 2.688, 4.672], [3.104, 5.378, 4.673], [-6.206, 3.59, 5.293], [3.101, 3.587, 5.29], [-3.107, 3.579, 5.28], [-1.558, 6.279, 5.272], [-1.554, 0.894, 5.272], [0.006, 3.582, 5.273], [1.555, 6.281, 5.28], [-1.554, 0.894, 7.15], [-1.57, 6.282, 7.154], [0.023, 3.581, 7.156], [-3.114, 3.563, 7.166], [1.553, 6.288, 7.168], [3.097, 3.585, 7.184], [-6.198, 3.599, 7.188], [-0.01, 5.383, 7.725], [-3.116, 5.355, 7.751], [-1.531, 2.684, 7.754], [-0.001, 0.016, 7.765], [3.107, 5.388, 7.787], [-4.664, 2.684, 7.827], [1.558, 2.695, 7.841], [-0.071, 5.417, 9.574], [-1.464, 2.702, 9.611], [-3.114, 5.262, 9.612], [0.009, 0.039, 9.633], [3.074, 5.412, 9.666], [-4.649, 2.654, 9.751], [1.58, 2.729, 9.768], [-1.616, 6.294, 10.21], [-3.048, 3.503, 10.309], [-6.208, 3.6, 10.324], [0.014, 3.663, 10.346], [1.498, 6.227, 10.339], [3.17, 3.614, 10.347], [-1.566, 0.898, 10.389], [4.773, 4.24, 11.881], [0.878, 4.95, 12.203], [-2.372, 2.415, 12.26], [-6.591, 3.302, 12.258], [-1.644, 4.816, 14.089], [3.16, 5.493, 14.166], [-4.704, 2.111, 14.144], [0.074, 2.835, 14.199], [-4.68, 5.128, 14.572], [-1.514, 7.86, 14.702], [3.849, 4.71, 16.444], [0.768, 2.068, 16.465], [-2.306, 5.529, 16.418], [-5.378, 2.882, 16.44], [-2.315, 2.444, 16.394], [0.773, 5.164, 16.39], [-4.634, 2.015, 18.557], [-1.56, 4.694, 18.553], [3.098, 5.577, 18.554], [0.011, 2.911, 18.581], [-4.652, 5.146, 18.509], [-1.545, 7.831, 18.595], [0.823, 2.076, 20.68], [3.824, 4.656, 20.643], [-5.355, 2.956, 20.637], [-2.369, 5.518, 20.666], [0.728, 5.194, 20.721], [-2.265, 2.402, 20.708]]}, "structure_relaxed_in_r2scan": {"lattice_angstrom": [[6.212, 5.38, 0.0], [-7.765, 2.69, 0.0], [0.673, -1.688, 37.714]], "species": ["Er", "Er", "Ga", "Ga", "Ga", "Ga", "Er", "Er", "Ga", "Ga", "Ga", "Ga", "Ga", "Al", "Al", "Al", "Al", "Al", "Al", "Al", "N", "N", "N", "N", "N", "N", "N", "Al", "Al", "Al", "Al", "Al", "Al", "Al", "N", "N", "N", "N", "N", "N", "N", "Al", "Al", "Al", "Al", "Al", "Al", "Al", "N", "N", "N", "N", "N", "N", "N", "Al", "Al", "Al", "Al", "Al", "Al", "Al", "N", "N", "N", "N", "N", "N", "N", "Al", "Al", "Al", "Al", "Al", "Al", "Al", "N", "N", "N", "N", "N", "N", "N", "Al", "Al", "Al", "Al", "Al", "Al", "Al", "N", "N", "N", "N", "N", "N", "N", "Al", "Al", "Al", "Al", "Al", "Al", "Al", "N", "N", "N", "N", "N", "N", "N", "Al", "Al", "Al", "Al", "Al", "Al", "Al", "N", "N", "N", "N", "N", "N", "N", "Al", "Al", "Al", "Al", "Al", "Al", "Al", "N", "N", "N", "N", "N", "N", "N", "Er", "Er", "Er", "Ga", "Ga", "Ga", "Ga", "Ga", "Er", "Er", "Ga", "Ga", "Ga", "Ga", "Er", "Er", "Ga", "Ga", "Ga", "Ga", "Er", "Er", "Ga", "Ga", "Ga", "Ga", "Er", "Er"], "cartesian_positions_angstrom": [[-0.677, 1.441, -15.321], [2.42, 4.175, -15.213], [-5.331, 3.772, -15.086], [-3.752, 1.874, -15.068], [-2.324, 6.367, -15.016], [-0.626, 4.59, -14.993], [-0.109, 7.141, -13.225], [-2.84, 3.825, -13.098], [2.05, 2.172, -12.843], [2.851, 6.178, -12.805], [0.495, 4.272, -12.748], [4.448, 4.116, -12.728], [-0.592, 1.471, -12.473], [-4.65, 2.689, -10.334], [-3.112, 5.49, -10.342], [0.007, 5.326, -10.271], [-1.471, 2.618, -10.272], [-0.041, 0.054, -10.252], [1.552, 2.649, -10.269], [3.096, 5.417, -10.236], [-3.063, 3.623, -9.838], [-1.526, 6.293, -9.696], [3.075, 3.61, -9.685], [1.527, 6.288, -9.664], [-6.194, 3.558, -9.645], [0.027, 3.561, -9.612], [-1.596, 0.876, -9.552], [-3.094, 3.596, -7.827], [-1.542, 6.284, -7.779], [1.546, 6.281, -7.757], [3.095, 3.591, -7.77], [-6.204, 3.576, -7.751], [0.009, 3.583, -7.732], [-1.566, 0.89, -7.695], [-3.105, 5.38, -7.21], [-4.633, 2.7, -7.188], [-1.564, 2.704, -7.17], [-0.003, 5.383, -7.163], [1.561, 2.68, -7.16], [3.084, 5.37, -7.148], [-1.547, 8.065, -7.153], [-4.648, 2.694, -5.277], [-3.106, 5.378, -5.287], [-1.559, 2.698, -5.267], [-0.002, 5.384, -5.265], [0.004, -0.004, -5.259], [1.556, 2.685, -5.264], [3.098, 5.376, -5.257], [-6.206, 3.582, -4.683], [3.109, 3.582, -4.683], [-3.106, 3.594, -4.683], [-1.558, 6.273, -4.683], [-1.554, 0.9, -4.687], [0.002, 3.587, -4.685], [1.55, 6.282, -4.681], [-6.212, 3.586, -2.781], [3.106, 3.586, -2.781], [-3.106, 3.586, -2.781], [-1.553, 6.276, -2.781], [-1.553, 0.897, -2.781], [0.0, 3.586, -2.781], [1.553, 6.276, -2.781], [-4.659, 2.69, -2.193], [-3.106, 5.38, -2.193], [-1.553, 2.69, -2.193], [0.0, 5.38, -2.193], [0.0, 0.0, -2.193], [1.553, 2.69, -2.193], [3.106, 5.38, -2.193], [-4.659, 2.69, -0.294], [-3.106, 5.38, -0.294], [-1.553, 2.69, -0.294], [0.0, 5.38, -0.294], [0.0, 0.0, -0.294], [1.553, 2.69, -0.294], [3.106, 5.38, -0.294], [-6.212, 3.586, 0.294], [3.106, 3.586, 0.294], [-3.106, 3.586, 0.294], [-1.553, 6.276, 0.294], [-1.553, 0.897, 0.294], [0.0, 3.586, 0.294], [1.553, 6.276, 0.294], [-6.212, 3.586, 2.193], [3.106, 3.586, 2.193], [-3.106, 3.586, 2.193], [-1.553, 6.276, 2.193], [-1.553, 0.897, 2.193], [0.0, 3.586, 2.193], [1.553, 6.276, 2.193], [-4.659, 2.69, 2.781], [-3.106, 5.38, 2.781], [-1.553, 2.69, 2.781], [0.0, 5.38, 2.781], [0.0, 0.0, 2.781], [1.553, 2.69, 2.781], [3.106, 5.38, 2.781], [-4.659, 2.69, 4.681], [-3.111, 5.377, 4.687], [-1.55, 2.688, 4.681], [-0.001, 5.38, 4.687], [0.004, 0.002, 4.683], [1.557, 2.687, 4.68], [3.104, 5.377, 4.681], [-6.206, 3.589, 5.284], [3.101, 3.586, 5.281], [-3.105, 3.578, 5.272], [-1.559, 6.279, 5.266], [-1.554, 0.894, 5.262], [0.007, 3.582, 5.266], [1.555, 6.279, 5.27], [-1.552, 0.893, 7.156], [-1.571, 6.28, 7.166], [0.025, 3.578, 7.166], [-3.113, 3.561, 7.175], [1.551, 6.287, 7.173], [3.097, 3.583, 7.191], [-6.195, 3.598, 7.196], [-0.01, 5.381, 7.706], [-3.117, 5.353, 7.735], [-1.53, 2.682, 7.735], [0.001, 0.015, 7.747], [3.107, 5.388, 7.758], [-4.662, 2.681, 7.805], [1.561, 2.694, 7.819], [-0.072, 5.411, 9.574], [-1.464, 2.694, 9.612], [-3.117, 5.264, 9.62], [0.016, 0.04, 9.635], [3.072, 5.405, 9.662], [-4.65, 2.654, 9.76], [1.586, 2.729, 9.781], [-1.614, 6.29, 10.175], [-3.045, 3.497, 10.273], [-6.202, 3.599, 10.309], [0.016, 3.659, 10.307], [1.495, 6.224, 10.292], [3.175, 3.615, 10.319], [-1.569, 0.895, 10.347], [4.782, 4.271, 11.853], [0.864, 4.982, 12.195], [-2.366, 2.448, 12.258], [-6.596, 3.314, 12.253], [-1.688, 4.804, 14.01], [3.187, 5.517, 14.066], [-4.718, 2.109, 14.058], [0.093, 2.874, 14.116], [-4.688, 5.14, 14.514], [-1.524, 7.864, 14.652], [3.792, 4.696, 16.345], [0.728, 2.056, 16.373], [-2.292, 5.561, 16.332], [-5.342, 2.927, 16.342], [-2.325, 2.462, 16.28], [0.766, 5.177, 16.284], [-4.714, 1.968, 18.432], [-1.61, 4.657, 18.437], [3.145, 5.651, 18.436], [0.042, 2.967, 18.466], [-4.665, 5.16, 18.398], [-1.556, 7.847, 18.455], [0.772, 2.042, 20.546], [3.785, 4.659, 20.502], [-5.341, 2.978, 20.497], [-2.339, 5.572, 20.523], [0.721, 5.192, 20.586], [-2.283, 2.432, 20.571]]}}, {"contact_face": "(10-11)", "contact_strains_percent": [-0.2, -0.7], "area_angstrom2": 66.8, "formula": "Al72Er16Ga26N72", "electron_barrier_eV": 2.5, "hole_barrier_eV": 3.1, "interface_energy_J_per_m2": 1.71, "rough_electron_barrier_at_the_opposite_face_eV": 2.13, "k_mesh": [4, 4, 1], "largest_force_eV_per_angstrom": 0.066, "relaxation_settled": true, "thickest_mixed_layer_angstrom": 0.0, "contact_atoms": 42, "contact_atoms_over_3.6_angstrom_from_the_semiconductors": 27, "structure_from_the_learned_potential": {"lattice_angstrom": [[6.212, 5.38, 0.0], [-6.212, 5.38, 0.0], [-1.605, -2.436, 36.192]], "species": ["Er", "Er", "Er", "Ga", "Ga", "Ga", "Er", "Er", "Er", "Ga", "Ga", "Ga", "Ga", "Ga", "Ga", "Al", "Al", "Al", "Al", "Al", "Al", "Al", "Al", "N", "N", "N", "N", "N", "N", "N", "N", "Al", "Al", "Al", "Al", "Al", "Al", "Al", "Al", "N", "N", "N", "N", "N", "N", "N", "N", "Al", "Al", "Al", "Al", "Al", "Al", "Al", "Al", "N", "N", "N", "N", "N", "N", "N", "N", "Al", "Al", "Al", "Al", "Al", "Al", "Al", "Al", "N", "N", "N", "N", "N", "N", "N", "N", "Al", "Al", "Al", "Al", "Al", "Al", "Al", "Al", "N", "N", "N", "N", "N", "N", "N", "N", "Al", "Al", "Al", "Al", "Al", "Al", "Al", "Al", "N", "N", "N", "N", "N", "N", "N", "N", "Al", "Al", "Al", "Al", "Al", "Al", "Al", "Al", "N", "N", "N", "N", "N", "N", "N", "N", "Al", "Al", "Al", "Al", "Al", "Al", "Al", "Al", "N", "N", "N", "N", "N", "N", "N", "N", "Al", "Al", "Al", "Al", "Al", "Al", "Al", "Al", "N", "N", "N", "N", "N", "N", "N", "N", "Er", "Er", "Er", "Er", "Ga", "Ga", "Ga", "Ga", "Ga", "Er", "Er", "Er", "Ga", "Ga", "Ga", "Ga", "Ga", "Ga", "Er", "Er", "Er", "Ga", "Ga", "Ga", "Ga", "Ga", "Ga"], "cartesian_positions_angstrom": [[-1.097, 6.764, -15.646], [1.06, 1.387, -15.67], [3.109, 6.792, -15.528], [-3.114, 4.602, -15.278], [1.034, 4.665, -15.257], [5.156, 4.66, -15.237], [-0.915, 3.661, -13.106], [0.9, 9.038, -13.075], [3.099, 3.581, -13.04], [-3.111, 5.676, -13.031], [1.095, 5.808, -12.938], [5.106, 5.804, -12.919], [-1.066, 6.965, -12.66], [1.058, 1.592, -12.669], [3.102, 7.22, -12.442], [-1.495, 8.033, -10.325], [1.497, 2.653, -10.328], [3.109, 5.435, -10.281], [-3.105, 5.372, -10.255], [0.013, 0.031, -10.254], [-0.01, 5.409, -10.256], [-1.642, 2.641, -10.136], [1.649, 8.018, -10.128], [3.106, 3.588, -9.848], [0.057, 8.966, -9.747], [-0.052, 3.587, -9.745], [-1.566, 6.268, -9.639], [-4.643, 6.27, -9.638], [4.674, 6.24, -9.598], [1.541, 6.237, -9.599], [-3.103, 3.626, -9.55], [3.106, 3.588, -7.811], [0.012, 8.97, -7.761], [-0.012, 3.59, -7.761], [-1.559, 6.275, -7.732], [-4.651, 6.276, -7.732], [4.666, 6.258, -7.697], [1.547, 6.257, -7.697], [-3.104, 3.606, -7.662], [-1.554, 8.085, -7.226], [1.555, 2.705, -7.224], [3.107, 5.356, -7.182], [-0.012, 5.368, -7.171], [-6.198, 5.368, -7.172], [1.546, 8.062, -7.172], [-1.544, 2.682, -7.169], [-3.105, 5.398, -7.14], [-3.105, 5.39, -5.24], [-1.554, 8.075, -5.279], [-1.546, 2.687, -5.25], [-0.005, 5.375, -5.255], [1.548, 8.066, -5.251], [0.006, -0.005, -5.255], [1.556, 2.696, -5.279], [3.107, 5.366, -5.26], [-4.662, 6.285, -4.692], [3.106, 3.578, -4.695], [-3.106, 3.584, -4.695], [-1.549, 6.286, -4.692], [-0.003, 8.962, -4.692], [4.658, 6.27, -4.696], [0.004, 3.583, -4.691], [1.554, 6.27, -4.696], [-4.659, 6.276, -2.781], [3.106, 3.586, -2.781], [-3.106, 3.586, -2.781], [-1.553, 6.276, -2.781], [0.0, 8.966, -2.781], [4.659, 6.276, -2.781], [0.0, 3.586, -2.781], [1.553, 6.276, -2.781], [-3.106, 5.38, -2.193], [-1.553, 8.069, -2.193], [-1.553, 2.69, -2.193], [0.0, 5.38, -2.193], [1.553, 8.069, -2.193], [0.0, 0.0, -2.193], [1.553, 2.69, -2.193], [3.106, 5.38, -2.193], [-3.106, 5.38, -0.294], [-1.553, 8.069, -0.294], [-1.553, 2.69, -0.294], [0.0, 5.38, -0.294], [1.553, 8.069, -0.294], [0.0, 0.0, -0.294], [1.553, 2.69, -0.294], [3.106, 5.38, -0.294], [-4.659, 6.276, 0.294], [3.106, 3.586, 0.294], [-3.106, 3.586, 0.294], [-1.553, 6.276, 0.294], [0.0, 8.966, 0.294], [4.659, 6.276, 0.294], [0.0, 3.586, 0.294], [1.553, 6.276, 0.294], [-4.659, 6.276, 2.193], [3.106, 3.586, 2.193], [-3.106, 3.586, 2.193], [-1.553, 6.276, 2.193], [0.0, 8.966, 2.193], [4.659, 6.276, 2.193], [0.0, 3.586, 2.193], [1.553, 6.276, 2.193], [-3.106, 5.38, 2.781], [-1.553, 8.069, 2.781], [-1.553, 2.69, 2.781], [0.0, 5.38, 2.781], [1.553, 8.069, 2.781], [0.0, 0.0, 2.781], [1.553, 2.69, 2.781], [3.106, 5.38, 2.781], [-3.104, 5.379, 4.67], [-1.546, 8.066, 4.675], [-1.556, 2.688, 4.672], [0.002, 5.387, 4.666], [1.552, 8.074, 4.679], [-0.001, -0.006, 4.676], [1.551, 2.683, 4.675], [3.109, 5.383, 4.672], [-4.658, 6.261, 5.283], [3.11, 3.585, 5.252], [-3.105, 3.591, 5.287], [-1.554, 6.27, 5.289], [0.001, 8.964, 5.299], [4.662, 6.276, 5.288], [-0.008, 3.596, 5.257], [1.553, 6.28, 5.284], [3.11, 3.579, 7.12], [-0.017, 3.613, 7.125], [-4.674, 6.247, 7.172], [-3.101, 3.596, 7.172], [1.566, 6.292, 7.171], [-1.553, 6.265, 7.177], [4.67, 6.262, 7.182], [-0.001, 8.974, 7.201], [1.529, 2.695, 7.662], [-1.567, 8.051, 7.765], [-1.546, 2.696, 7.766], [3.103, 5.356, 7.757], [1.573, 8.088, 7.798], [0.016, 5.393, 7.806], [6.208, 5.376, 7.832], [-3.102, 5.378, 7.839], [1.499, 2.698, 9.483], [-1.506, 2.66, 9.624], [-1.617, 8.05, 9.634], [3.103, 5.271, 9.63], [1.565, 8.127, 9.68], [0.112, 5.436, 9.69], [-3.162, 5.428, 9.734], [6.189, 5.372, 9.795], [3.022, 3.492, 10.264], [-0.041, 8.908, 10.283], [-4.692, 6.364, 10.296], [4.593, 6.27, 10.295], [1.646, 6.345, 10.327], [0.0, 3.609, 10.343], [-1.504, 6.261, 10.447], [-3.028, 3.581, 10.455], [-1.456, 4.544, 11.976], [3.179, 6.888, 11.979], [1.776, 2.483, 12.151], [-0.446, 7.905, 12.32], [5.68, 5.31, 13.018], [1.236, 5.122, 13.307], [-0.595, 2.021, 14.286], [-2.595, 7.154, 14.408], [1.488, 7.253, 14.576], [-4.657, 5.07, 15.087], [3.561, 5.026, 15.116], [-0.657, 5.088, 15.381], [1.503, 2.82, 15.379], [-2.631, 2.794, 15.384], [-0.587, 8.208, 15.442], [-0.582, 9.632, 17.404], [-2.666, 4.166, 17.455], [1.497, 4.165, 17.47], [1.454, 7.391, 17.81], [-0.579, 2.007, 17.767], [-2.614, 7.394, 17.769], [-4.719, 5.248, 18.12], [-0.583, 5.147, 18.27], [3.553, 5.236, 18.139], [-0.599, 6.522, 20.22], [3.581, 6.515, 20.176], [1.492, 1.176, 20.164]]}, "structure_relaxed_in_r2scan": {"lattice_angstrom": [[6.212, 5.38, 0.0], [-6.212, 5.38, 0.0], [-1.617, -2.24, 35.972]], "species": ["Er", "Er", "Er", "Ga", "Ga", "Ga", "Er", "Er", "Er", "Ga", "Ga", "Ga", "Ga", "Ga", "Ga", "Al", "Al", "Al", "Al", "Al", "Al", "Al", "Al", "N", "N", "N", "N", "N", "N", "N", "N", "Al", "Al", "Al", "Al", "Al", "Al", "Al", "Al", "N", "N", "N", "N", "N", "N", "N", "N", "Al", "Al", "Al", "Al", "Al", "Al", "Al", "Al", "N", "N", "N", "N", "N", "N", "N", "N", "Al", "Al", "Al", "Al", "Al", "Al", "Al", "Al", "N", "N", "N", "N", "N", "N", "N", "N", "Al", "Al", "Al", "Al", "Al", "Al", "Al", "Al", "N", "N", "N", "N", "N", "N", "N", "N", "Al", "Al", "Al", "Al", "Al", "Al", "Al", "Al", "N", "N", "N", "N", "N", "N", "N", "N", "Al", "Al", "Al", "Al", "Al", "Al", "Al", "Al", "N", "N", "N", "N", "N", "N", "N", "N", "Al", "Al", "Al", "Al", "Al", "Al", "Al", "Al", "N", "N", "N", "N", "N", "N", "N", "N", "Al", "Al", "Al", "Al", "Al", "Al", "Al", "Al", "N", "N", "N", "N", "N", "N", "N", "N", "Er", "Er", "Er", "Er", "Ga", "Ga", "Ga", "Ga", "Ga", "Er", "Er", "Er", "Ga", "Ga", "Ga", "Ga", "Ga", "Ga", "Er", "Er", "Er", "Ga", "Ga", "Ga", "Ga", "Ga", "Ga"], "cartesian_positions_angstrom": [[-1.064, 6.704, -15.582], [1.006, 1.323, -15.613], [3.105, 6.706, -15.516], [-3.121, 4.573, -15.264], [1.01, 4.513, -15.18], [5.163, 4.508, -15.171], [-1.065, 3.693, -13.158], [1.028, 9.076, -13.136], [3.093, 3.746, -13.022], [-3.122, 5.836, -13.052], [0.986, 5.858, -12.976], [5.194, 5.865, -12.954], [-1.068, 7.164, -12.713], [1.041, 1.796, -12.728], [3.086, 7.128, -12.437], [-1.496, 8.04, -10.316], [1.493, 2.661, -10.32], [3.104, 5.465, -10.28], [-3.105, 5.356, -10.304], [-0.01, 0.012, -10.294], [0.005, 5.389, -10.299], [-1.616, 2.638, -10.22], [1.62, 8.016, -10.217], [3.104, 3.597, -9.834], [0.038, 8.966, -9.702], [-0.038, 3.586, -9.698], [-1.561, 6.261, -9.667], [-4.652, 6.261, -9.672], [4.678, 6.252, -9.594], [1.529, 6.25, -9.594], [-3.105, 3.605, -9.595], [3.105, 3.594, -7.83], [0.014, 8.972, -7.774], [-0.014, 3.592, -7.773], [-1.558, 6.271, -7.768], [-4.654, 6.271, -7.77], [4.668, 6.267, -7.72], [1.542, 6.266, -7.72], [-3.105, 3.598, -7.715], [-1.559, 8.081, -7.215], [1.558, 2.7, -7.214], [3.105, 5.363, -7.174], [-0.014, 5.373, -7.158], [-6.198, 5.374, -7.16], [1.549, 8.068, -7.157], [-1.55, 2.688, -7.156], [-3.107, 5.393, -7.152], [-3.106, 5.388, -5.261], [-1.556, 8.075, -5.29], [-1.55, 2.69, -5.259], [-0.006, 5.377, -5.263], [1.55, 8.07, -5.26], [0.006, -0.002, -5.264], [1.556, 2.695, -5.29], [3.106, 5.369, -5.27], [-4.66, 6.284, -4.683], [3.106, 3.581, -4.686], [-3.106, 3.59, -4.68], [-1.552, 6.285, -4.683], [-0.005, 8.964, -4.682], [4.658, 6.272, -4.684], [0.005, 3.584, -4.681], [1.554, 6.272, -4.684], [-4.659, 6.276, -2.781], [3.106, 3.586, -2.781], [-3.106, 3.586, -2.781], [-1.553, 6.276, -2.781], [0.0, 8.966, -2.781], [4.659, 6.276, -2.781], [0.0, 3.586, -2.781], [1.553, 6.276, -2.781], [-3.106, 5.38, -2.193], [-1.553, 8.069, -2.193], [-1.553, 2.69, -2.193], [0.0, 5.38, -2.193], [1.553, 8.069, -2.193], [0.0, 0.0, -2.193], [1.553, 2.69, -2.193], [3.106, 5.38, -2.193], [-3.106, 5.38, -0.294], [-1.553, 8.069, -0.294], [-1.553, 2.69, -0.294], [0.0, 5.38, -0.294], [1.553, 8.069, -0.294], [0.0, 0.0, -0.294], [1.553, 2.69, -0.294], [3.106, 5.38, -0.294], [-4.659, 6.276, 0.294], [3.106, 3.586, 0.294], [-3.106, 3.586, 0.294], [-1.553, 6.276, 0.294], [0.0, 8.966, 0.294], [4.659, 6.276, 0.294], [0.0, 3.586, 0.294], [1.553, 6.276, 0.294], [-4.659, 6.276, 2.193], [3.106, 3.586, 2.193], [-3.106, 3.586, 2.193], [-1.553, 6.276, 2.193], [0.0, 8.966, 2.193], [4.659, 6.276, 2.193], [0.0, 3.586, 2.193], [1.553, 6.276, 2.193], [-3.106, 5.38, 2.781], [-1.553, 8.069, 2.781], [-1.553, 2.69, 2.781], [0.0, 5.38, 2.781], [1.553, 8.069, 2.781], [0.0, 0.0, 2.781], [1.553, 2.69, 2.781], [3.106, 5.38, 2.781], [-3.105, 5.377, 4.678], [-1.546, 8.067, 4.684], [-1.555, 2.688, 4.68], [0.002, 5.388, 4.674], [1.552, 8.075, 4.687], [-0.001, -0.006, 4.686], [1.551, 2.683, 4.685], [3.11, 5.384, 4.683], [-4.657, 6.262, 5.271], [3.11, 3.584, 5.242], [-3.104, 3.59, 5.275], [-1.553, 6.269, 5.276], [0.001, 8.964, 5.288], [4.664, 6.277, 5.276], [-0.007, 3.599, 5.244], [1.554, 6.283, 5.273], [3.11, 3.578, 7.13], [-0.015, 3.614, 7.128], [-4.676, 6.247, 7.179], [-3.101, 3.597, 7.176], [1.568, 6.294, 7.178], [-1.548, 6.266, 7.178], [4.673, 6.263, 7.19], [0.002, 8.972, 7.21], [1.527, 2.694, 7.637], [-1.563, 8.05, 7.737], [-1.545, 2.699, 7.74], [3.105, 5.36, 7.726], [1.576, 8.088, 7.781], [0.019, 5.393, 7.78], [6.208, 5.372, 7.811], [-3.099, 5.382, 7.806], [1.502, 2.701, 9.474], [-1.505, 2.664, 9.619], [-1.618, 8.048, 9.627], [3.104, 5.273, 9.62], [1.574, 8.119, 9.693], [0.114, 5.433, 9.692], [-3.162, 5.435, 9.72], [6.191, 5.37, 9.807], [3.02, 3.494, 10.198], [-0.041, 8.903, 10.249], [-4.688, 6.37, 10.253], [4.591, 6.269, 10.241], [1.658, 6.336, 10.286], [0.004, 3.612, 10.302], [-1.499, 6.257, 10.391], [-3.019, 3.587, 10.408], [-1.506, 4.569, 11.95], [3.244, 6.858, 11.99], [1.694, 2.504, 12.145], [-0.444, 7.938, 12.3], [5.704, 5.323, 13.075], [1.207, 5.173, 13.193], [-0.685, 2.174, 14.076], [-2.614, 7.065, 14.23], [1.49, 7.335, 14.412], [-4.652, 4.975, 15.04], [3.521, 4.927, 14.988], [-0.659, 5.028, 15.27], [1.488, 2.653, 15.299], [-2.642, 2.604, 15.475], [-0.645, 8.044, 15.42], [-0.612, 9.63, 17.248], [-2.676, 4.24, 17.305], [1.491, 4.184, 17.271], [1.44, 7.394, 17.66], [-0.572, 2.012, 17.646], [-2.658, 7.373, 17.642], [-4.75, 5.181, 18.067], [-0.574, 5.107, 18.163], [3.527, 5.207, 18.01], [-0.591, 6.688, 19.951], [3.531, 6.659, 19.923], [1.467, 1.311, 19.961]]}}], "notes_on_the_results": {"notes": ["the search could add or remove atoms at the chemical potentials given, as if from a reservoir, and the interface energy includes what that gained; had the two crystals been their only source, with pure elements left over, the same cells would give 1.86 J/m², or less if those elements reacted in turn"]}, "run_times": ["structure search with the learned potential PET-MAD, 3 runs (167 to 186 atoms): 494 to 661 s each on 16 vCPUs (AMD EPYC, Intel Xeon).", "r²SCAN relaxation in our DFT code, 3 runs (167 to 186 atoms): 159 to 162 s each on 16 vCPUs (AMD EPYC, Intel Xeon).", "r²SCAN single point in our DFT code (174 atoms): 859 s on 16 vCPUs (Intel Xeon).", "r²SCAN single point in our DFT code, 2 runs (167 to 186 atoms): 126 to 238 s each on 16 vCPUs (Intel Xeon)."]}